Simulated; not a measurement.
{"formula": "RbCuTiSeS2", "space_group": "P2_1/m", "property": "effective masses", "method": {"name": "r²SCAN without spin–orbit coupling or phonons, as the bare bands' conductivity masses, averaged over each edge's carriers at 300 K", "program": "The DFT code and BoltzTraP2 26.3.1"}, "notes": ["A carrier's mass is the harmonic mean over directions.", "The distance to the next band is the least at one k-point, among the states within 0.1 eV of the edge.", "Values are capped at 50 mₑ. A heavier mass is only rough, and the interpolation's noise can make it far too light.", "Coordinates of k are in the reciprocal axes of the conventional cell.", "The remaining notes are on the crystal's structure and ground state.", "r²SCAN puts Cu's and Ag's filled d levels too high, so such a compound's gap is typically 0.6 to 1.1 eV too narrow, and can close."], "caution": "Some of these results are doubtful; see the notes after them.", "values": {"electron_mass_mₑ": 1.5, "electron_masses_by_direction_mₑ": {"along b": 0.61, "at 9° from the normal to the bc plane": 3.9, "at 9° from c": 11}, "electron_density_of_states_mass_mₑ": 2.6, "effective_density_of_conduction_states_at_300_K_per_cm3": 1e+20, "conduction_bottom_at": "zone-boundary point k = (0, 0, 0.5)", "distance_to_the_next_conduction_band_eV": 0.01, "hole_mass_mₑ": 0.84, "hole_masses_by_direction_mₑ": {"along b": 0.36, "along [101]": 1.3, "at 3° from [10−1]": "over 50"}, "hole_density_of_states_mass_mₑ": 1.9, "effective_density_of_valence_states_at_300_K_per_cm3": 6.3e+19, "valence_top_at": "Γ", "distance_to_the_next_valence_band_eV": 0.09}, "structure": {"cell": {"a": 8.827, "b": 3.692, "c": 9.289, "beta": 114.2}, "sites": [["Rb", "2e", 0.2161, 0.25, 0.2549], ["Cu", "2e", 0.0821, 0.25, 0.6038], ["Ti", "2e", 0.6941, 0.25, 0.1685], ["Se", "2e", 0.5243, 0.25, 0.8538], ["S", "2e", 0.1365, 0.25, 0.8628], ["S", "2e", 0.7884, 0.25, 0.4463]], "relaxed_in": "r²SCAN", "starting_structure": "a calculated one from the Open Quantum Materials Database"}, "ground_state": {"method": "r²SCAN", "program": "dft", "energy_above_hull_meV_per_atom": 21, "magnetic_order": "none"}, "notes_on_the_results": {"notes": ["Holes, whose edge lies at Γ: 0.36 mₑ along b, 1.30 along [101] and 76 at 3° from [10−1], with a harmonic mean of 0.84. Their density-of-states mass, with all bands and valleys, is 1.85 mₑ. At the edge's own wavevector, the next band lies 0.20 eV lower. Among the states within 0.1 eV of the edge, that vertical distance falls to about 0.09 eV.", "The gap of these bands, 0.40 eV, is well under HSE06's with spin–orbit coupling, 1.01, so their edges may be other states than the real ones, or have other shapes."], "on_the_method": {"known_error": "These bands' gap is far from HSE06's, which our tests don't cover, and a light band's mass can then be off by a factor of two or more."}}, "run_times": {"this_property": ["r²SCAN single point with band energies, 6 runs (12 atoms, 80 k-points): from 11 s (bands at 59 k-points) to 26 s (bands at 138 k-points) on 16 vCPUs (Intel Xeon), summing to 2.0 min.", "BoltzTraP2, band interpolation and Boltzmann transport (12 atoms, 4 bands, 676 irreducible k-points): 20 s on 4 vCPUs (AMD EPYC).", "Together these used 34 vCPU-minutes."]}}